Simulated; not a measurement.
{"formula": "Sn2SbSe", "space_group": "P4mm", "property": "optical response and colour of a metal", "method": {"name": "r²SCAN+rVV10", "program": "dft", "known_error": "In our tests on 21 metals, its reflectance near 633 nm missed the measured one by 4 percentage points in the median, but by 19 to 28 in copper, TiN and AuAl₂, and in an earlier test by 38 in VN."}, "notes": ["The spectrum is that of independent particles, without local fields or spin–orbit coupling. The free electrons' damping isn't calculated, but taken as 0.1 eV. The transitions between bands are smeared by 0.1 eV, and their lifetimes, which would smooth peaks and dips, are left out.", "A reflectance is a flat surface's at normal incidence, and the colour is that of its mirror reflection in daylight. They and ε are means over polarisations. The film is free-standing and has that mean ε, and the sunlight is AM1.5G. The sphere is far smaller than the wavelength, and a value for a range is a mean over photon energy.", "The lowest plasmon is taken as the first energy at which ε₁ rises through zero with an ε₂ under 2, or under 5 if that zero is sharp. The strongest peak of energy loss can lie far higher. Over 8 eV ε₁ often grazes zero, so the plasmon can be many eV wide, and another zero could have counted. Its energy hasn't been tested against measurement."], "values": {"unscreened_plasma_energy_of_free_electrons_eV": 5.07, "least_unscreened_plasma_energy_over_polarisations_eV": 3.57, "polarisation_of_plasmon_and_onset": "across c", "lowest_plasmon_eV": 15.08, "interband_onset_eV": null, "reflectance_percent": {"450 nm": 65, "550 nm": 67, "633 nm": 70, "650 nm": 70}, "permittivity_at_633_nm": {"ε1": -15, "ε2": 32}, "interband_ε2": {"0.5 eV": 19, "0.75 eV": 17, "1 eV": 25, "1.25 eV": 37, "1.5 eV": 50, "2 eV": 30, "3 eV": 14, "5 eV": 4.9}, "plasmonic_quality_−ε1/ε2_at_633_nm": 0.46, "colour_CIELAB": {"L*": 86, "a*": 1, "b*": 2, "C*": 3}, "sunlight_absorbed_by_an_opaque_piece_percent": 35, "daylight_through_a_10_nm_film_percent": 16, "width_of_hyperbolic_range_eV": 0.0, "absorption_of_a_small_sphere_in_water_um2_per_um3": {"400 to 700 nm": 12, "700 to 1350 nm": 2.9}, "mean_interband_ε2_from_800_to_2500_nm": 29}, "structure": {"cell": {"a": 4.228, "c": 6.308}, "sites": [["Sn", "1a", 0, 0, 0], ["Sn", "1b", 0.5, 0.5, 0.4575], ["Sb", "1a", 0, 0, 0.5203], ["Se", "1b", 0.5, 0.5, 0.0244]], "relaxed_in": "r²SCAN+rVV10", "starting_structure": "a calculated one from the Alexandria database"}, "ground_state": {"method": "r²SCAN+rVV10", "program": "dft", "energy_above_hull_meV_per_atom": 36, "magnetic_order": "none"}, "notes_on_the_results": {"notes": ["The free electrons' plasma energy is 5.07 eV (5.7 across c and 3.6 along c). The plasmon is given for light polarised across c, where the crystal conducts best. That polarisation's ε₁ first rises through zero at 0.92 eV, but with an ε₂ of 25 that is too damped to count as a plasmon. The lowest zero that is sharp, or has little loss, is the plasmon at 15.08 eV.", "Up to 8 eV, the mean ε₂ of the transitions between bands has a local peak of 55 at 1.6 eV. For light polarised across c, the ε₂ of the transitions between bands is already over 1 at 0.3 eV, the lowest energy that is looked at, so no onset is given. A clear window, in which it stays under 1 just above the plasmon, is looked for only where the plasmon lies under 5 eV.", "At 633 nm, by axis, ε is −19 + 35i across c and −6.1 + 27i along c. Depending on the polarisation, it reflects 73% across c and 63% along c, a contrast of 10 points.", "The absorption of a small sphere of it in water has no strong, clear peak between 0.5 and 5 eV, but rises to 107 μm² per μm³ by 5 eV. The sphere's plasmon needs ε₁ near −3.5 and a small ε₂.", "From 0.59 eV to 0.92 eV, ε₁ is negative for one polarisation and positive for another. But to count as hyperbolic it has to be larger in size than ε₂ in both, and no such range is 0.05 eV wide. Within that stretch it comes nearest at 0.70 eV, where ε is −30 + 30i across c and 14 + 14i along c."]}, "run_times": {"this_property": ["r²SCAN+rVV10 single point with independent-particle optics (4 atoms, 500 k-points, 62 bands, k·p interpolation between the k-points): 42 s on 4 vCPUs (AMD EPYC)."]}}